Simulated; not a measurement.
{"formula": "Y2PtSi3", "space_group": "P6/mmm", "property": "surface energy and work function", "of": {"face": "(1 0 -1 0)", "terminations": ["PtSi, with 2 Si at 1.17 Å beneath it as cut", "2 Y, with PtSi at 1.17 Å beneath it as cut"]}, "method": {"name": "r²SCAN on a slab", "program": "dft", "known_error": "In our r²SCAN tests, work functions were 0.2 eV too low on average and up to 0.7 (37 faces of 16 crystals), and five elements' mean surface energies within 21% of measurement; compounds' are untested."}, "notes": ["The surface stress is rough: in our test on one face of a metal, it went from 0.8 to 1.9 N/m with the mesh and the thickness.", "The cut breaks 24.0 Y–Si (3.12 Å), 12.0 Y–Pt (3.12 Å) and 6.0 Pt–Si (2.35 Å) bonds per nm², for the two new faces together.", "The slab's two sides differ, so its energy and stress are their means, and any pair of numbers is in the order of the terminations.", "The slab is bare and stoichiometric. A learned potential (PET-OMat) chose its cut and starting positions, from which r²SCAN relaxed it, with its middle held. A reconstruction may have been missed, and no other thickness was tried.", "The values leave out spin–orbit coupling."], "caution": "The crystal's structure or ground state is in some doubt; see the notes after the results.", "values": {"mean_surface_energy_J_per_m2": 1.89, "work_function_eV": [5.05, 2.47], "mean_tensile_surface_stress_averaged_over_directions_N_per_m": 0.6, "outer_atoms_move_out_from_slab_middle_A": [{"Pt": -0.38, "Si": 0.22}, {"Y": -0.28}]}, "structure": {"cell": {"a": 8.099, "c": 4.12}, "sites": [["Y", "1a", 0, 0, 0], ["Y", "3f", 0.5, 0, 0], ["Pt", "2d", "1/3", "2/3", 0.5], ["Si", "6m", 0.166, 0.332, 0.5]], "relaxed_in": "r²SCAN", "starting_structure": "a calculated one from the Materials Cloud three-dimensional crystals database, as copied in the data set Massive Atomic Diversity", "slab": {"atoms": 24, "thickness_A": 14.0, "surface_cell": {"a": 4.12, "b": 8.1, "gamma": 90.0}}}, "ground_state": {"method": "r²SCAN", "program": "dft", "energy_above_hull_meV_per_atom": 0, "magnetic_order": "none"}, "notes_on_the_results": {"notes": ["Another cut of this face gives 1.65 J/m².", "The remaining notes are on the crystal's structure and ground state.", "The crystal's relaxation began in space group P6_3/mmc with 24 atoms in the primitive cell, and ended within 0.03 Å of the higher symmetry of space group P6/mmm.", "Learned potentials relaxed some other structures of this formula and put them higher, and DFT didn't calculate them, so one may still be lower."]}, "run_times": {"this_property": ["The learned potential PET-OMat, first guess at the structure, which DFT may not use (12 atoms): 8 s on 4 vCPUs (Intel Xeon).", "The learned potential PET-OMat, screening and relaxations of candidate slabs, 3 runs (at most 112 atoms): from 34 s (1 face) to 2.6 min (11 faces) on 16 vCPUs (AMD EPYC), summing to 4.1 min.", "r²SCAN relaxation in a fixed cell, 5 runs (cell with vacuum): from 30 s (24 atoms, 45 k-points, 5 steps) to 62 s (48 atoms, 25 k-points, 6 steps) on 16 vCPUs (AMD EPYC), summing to 3.5 min.", "r²SCAN single point, 8 runs: from 24 s (36 atoms, 49 k-points, cell with vacuum) to 60 s (48 atoms, 49 k-points, cell with vacuum) on 16 vCPUs (AMD EPYC), summing to 5.1 min.", "r²SCAN single point (12 atoms, 784 k-points): 18 s on 4 vCPUs (AMD EPYC).", "Together these used 3.4 vCPU-hours.", "These runs were for 5 cuts of its faces together."]}}